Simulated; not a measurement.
{"film": "amorphous InGaZnO₄", "defect": "an oxygen vacancy", "method": "Plane-wave PAW DFT in VASP 6.6.1, with the potentials In_d, Ga_d_GW, Zn, O and H, at 450 eV, in a periodic amorphous cell of about 72 metal atoms, made self-consistent at the one k-point (¼, ¼, ¼). Each run begins with a rough one in PBEsol, which in a charged cell gives a BRMIX warning, as it starts from neutral atoms. Every run is a single point at a structure that r²SCAN relaxed in our DFT code, in a cell that a learned potential had quenched. A defect's structure is a minimum from a search about one site. It needn't be the lowest there, nor its charge the stable one. The cell has one defect for about 100 O, and a uniform background cancels any charge. Its O are matched to the perfect film's by the least movement, which also names any vacant site, and a distance from the defect is from the nearest of that site and its H. r²SCAN and LAK are meta-GGAs, and HSE06 is a screened hybrid. A quadrupole coupling, as NMR sees it, is C_Q = eQV_zz/h, where V_zz is the largest principal value in size of the electric field gradient at the nucleus, with the atoms at rest and no spin. η is that tensor's asymmetry, from 0 to 1, and near 1 the sign of C_Q means little. Q is 2.85783 for ²H, −25.58 for ¹⁷O, 772 for ¹¹⁵In, 107 for ⁷¹Ga and 122 for ⁶⁷Zn, in mb (Pyykkö, Mol. Phys. 116, 1328, 2018), the last good to 8%. The cores are frozen, so their polarisation is left out. The atoms described are any H, any hydroxyl's O, the nearest metal to any H on metal and, where electrons are trapped, the nearby metal or pair of metals whose spheres gain most s electrons in r²SCAN. Beside an H, those must also match the metals that hold the electrons in our DFT code. If that leaves no O or no metal, the most changed one is added, which is that within 4 Å whose 1s level the defect moves most, up or down. In, Ga and Zn count as bonded to O within 2.65, 2.35 and 2.5 Å, and to H within 2.45, 2.2 and 2.25, and H to O within 1.3.", "film's_making": "The film is modelled by 8 cubic, periodic and stoichiometric cells of 168 atoms, with no surface and no hydrogen of their own. A learned potential cooled each from a melt, at 10 K/ps from 1,900 to 700 K, at no pressure. r²SCAN relaxed the cells to zero pressure, though a cube keeps a shear stress of about 1 GPa, and aged them: it put a vacancy (neutral, and +2) or a proton at each O, or a hydride beside each metal atom, relaxed, undid that and relaxed again, and kept any form that was over 0.04 eV lower with no O–O or metal–metal bond. A wider search can still find lower ones. A sputtered or ALD film isn't made so, and its structure may differ.", "known_errors": "Against PySCF's r²SCAN with all electrons in 11 small molecules, the gradients at In, Ga and Zn were on average 10 to 12% too small with the usual potentials, and 2 to 4% with semicore ones, which free the next s and p shells. With either they were about 4% too small at O, and 3% too large at H. In four cells of amorphous InGaZnO₄, semicore potentials raised In's by 10%, Ga's by 9% and Zn's by 4%. No value here is corrected for that. In five defects' cells with the usual potentials, a cutoff of 600 eV or four k-points moved an element's in r²SCAN by under 1% on average. No larger cell was tried, and no second code has repeated a film.", "lab_check": "Against seven measured couplings of Zn, Ga and O in crystalline oxides and hydroxides, r²SCAN's median miss was 20%, which misses our bar of 15%, LAK's 20% and HSE06's 18%. r²SCAN's were 20 to 26% too small at three Ga, 43% at the one Zn, and up to 17% too large at three O. With semicore potentials, which we tried afterwards, its median miss was 18%. We found none at In or H, or in a film.", "series": "Quadrupole couplings: oxygen vacancies in amorphous InGaZnO₄", "cell": {"name": "cell 5, site 74", "atoms_with_no_defect": "In24 Ga24 Zn24 O96", "side_Å": 12.84, "film's_density_g/cm³": 5.84}, "charge": "+2", "metals_about_the_vacant_site_in_the_perfect_film": "InZn3", "atoms_within_4_Å_of_the_defect_or_described_below,_by_their_numbers_in_this_cell,_xyz_in_Å": "the vacant site: 0.00 0.00 0.00; O 106: 0.53 1.58 0.11; Zn 50: -1.03 1.01 -1.37; Zn 59: 2.07 0.37 0.07; O 141: -1.89 -0.81 -0.71; In 22: -0.09 -2.28 -0.15; O 127: 1.87 -1.60 -0.70; Zn 49: -0.15 1.73 1.91; O 132: -1.49 0.32 2.28; O 131: 0.07 -2.22 1.97; O 90: -2.54 1.80 -0.36; In 10: -3.06 -0.01 0.82; O 129: 2.75 -0.42 1.73; Ga 45: 1.02 3.08 -1.10; O 73: 2.80 1.53 -1.31; O 107: -0.16 2.52 -2.35; Ga 26: -1.39 -1.45 2.82; O 138: -0.72 -2.55 -2.23; O 166: -1.26 0.24 -3.35; Ga 36: -2.49 -2.41 -1.63; O 89: -1.97 -3.31 0.15; O 126: 1.04 1.27 3.49; Zn 48: 3.16 -2.14 0.91", "nuclei": [{"nucleus": "¹⁷O of atom 141", "is": "the most changed O within 4 Å", "neighbours_(and_how_many_O_each_metal_has)": "Ga at 1.94 Å (5 O), In at 2.08 Å (6 O), Zn at 2.12 Å (5 O), In at 2.39 Å (6 O)", "from_the_defect_Å": 2.18, "in_the_perfect_film": "Ga at 1.82 Å (5 O), In at 2.03 Å (6 O), Zn at 2.25 Å (5 O)", "moved_from_there_Å": 0.91, "in_the_perfect_film_in_r²SCAN": {"C_Q_MHz": 4.14, "η": 0.78}, "C_Q_MHz": {"r²SCAN": 3.45, "LAK": 3.33, "HSE06": 3.53}, "η": {"r²SCAN": 0.73, "LAK": 0.83, "HSE06": 0.63}}, {"nucleus": "⁶⁷Zn of atom 59", "is": "the most changed metal within 4 Å", "neighbours": "O at 1.94, 1.96, 1.97 and 2.13 Å; nearest metal Zn at 2.87 Å", "from_the_defect_Å": 2.11, "in_the_perfect_film": "O at 1.92, 1.99, 2.03 and 2.07 Å; nearest metal Zn at 2.78 Å", "moved_from_there_Å": 0.25, "in_the_perfect_film_in_r²SCAN": {"C_Q_MHz": -16.1, "η": 0.63}, "C_Q_MHz": {"r²SCAN": 23.0, "LAK": 23.4, "HSE06": 23.6}, "η": {"r²SCAN": 0.81, "LAK": 0.82, "HSE06": 0.85}}], "other_atoms_within_4_Å": {"columns": "the atom (and its neighbours), its distance from the defect in Å, C_Q in MHz in the perfect film in r²SCAN, the same here in r²SCAN, LAK and HSE06, and η here in r²SCAN", "rows": ["O 106 (GaZn3, was GaZn2) 1.67 -4.40 -1.95 -1.86 -2.04 0.88", "Zn 50 (5 O) 1.99 -13.2 21.1 21.6 21.1 0.69", "In 22 (6 O) 2.28 135 309 307 325 0.11", "O 127 (InGaZn2, was InGaZn) 2.56 3.95 2.62 2.49 2.75 0.89", "Zn 49 (4 O, was 5 O) 2.58 -31.5 -15.1 -15.3 -15.7 0.49", "O 132 (InGaZn2) 2.74 -1.75 -1.85 -1.76 -1.93 0.79", "O 131 (In2Ga) 2.97 -4.08 -3.73 -3.56 3.91 0.99", "O 90 (InGaZn2) 3.14 -2.50 -2.22 -2.15 -2.28 0.39", "In 10 (6 O) 3.17 -206 -132 -130 -140 0.54", "O 129 (InZn3) 3.28 -2.42 -2.75 -2.61 -2.89 0.59", "Ga 45 (4 O) 3.42 19.2 -18.7 -18.9 -19.5 0.84", "O 73 (InZn2) 3.45 2.75 -0.90 -0.80 -0.95 0.41", "O 107 (InGaZn) 3.45 -4.53 -2.78 2.53 -3.05 0.99", "Ga 26 (4 O) 3.47 14.9 13.7 13.8 14.4 0.50", "O 138 (In2GaZn) 3.47 -1.72 -1.51 -1.50 -1.55 0.60", "O 166 (InGaZn2) 3.59 -2.99 -2.85 -2.73 -2.97 0.45", "Ga 36 (5 O) 3.83 -18.1 -20.1 -20.2 -21.0 0.50", "O 89 (In3Ga) 3.85 1.83 2.35 2.25 2.49 0.21", "O 126 (In2GaZn) 3.86 2.10 1.49 1.44 1.58 0.52", "Zn 48 (4 O) 3.92 24.2 29.1 29.6 29.3 0.43"]}, "run_times": ["r²SCAN ground state, with core levels and field gradients, in VASP, 2 runs (167 to 168 atoms): 483 to 502 s each on 16 vCPUs (AMD EPYC).", "LAK ground state, with core levels and field gradients, in VASP (167 atoms): 713 s on 16 vCPUs (Intel Xeon).", "HSE06 ground state, with core levels and field gradients, in VASP (167 atoms): 2,321 s on 16 vCPUs (AMD EPYC)."]}